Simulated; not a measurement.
{"formula": "ZrCo6Ga5", "space_group": "Cmmm", "property": "plasma frequency and Fermi velocity", "method": {"name": "r²SCAN", "program": "The DFT code and BoltzTraP2 26.3.1", "known_error": "In our tests on 28 metals, its plasma frequencies missed the measured ones by 13% in the median and were mostly too high, most of all in the magnets Fe and FeSn, at 1.7 and 2.6 times the measured."}, "notes": ["BoltzTraP2 interpolated the bands from 228 irreducible k-points. The sums over the Fermi surface are at 300 K, without spin–orbit coupling. The plasma frequency is Drude's, unscreened. All electrons are taken to have one mean free path λ, which isn't calculated. Correlations that make electrons heavier are left out.", "These are the figures of the magnetic order that is given, and can change much with that order.", "The remaining notes are on the crystal's structure and ground state.", "r²SCAN puts the magnetic metals Cr, Fe and Co too low in energy beside many of their compounds, so one that has been made can seem unstable, most of all where that element is among its competing phases.", "r²SCAN can give a metal moments that are too large, or that the real one lacks, and can choose the wrong order."], "values": {"plasma_frequency_eV": 3.65, "rms_fermi_velocity_1e5_m_per_s": 4.64, "resistivity_times_mean_free_path_1e-16_ohm_m2": 17.8, "lowest_plasma_frequency_eV": 2.0, "highest_plasma_frequency_eV": 4.46, "resistivity_times_mean_free_path_along_best_axis_1e-16_ohm_m2": 12.1, "resistivity_times_mean_free_path_along_worst_axis_1e-16_ohm_m2": 50.9}, "structure": {"cell": {"a": 4.163, "b": 12.505, "c": 5.737}, "sites": [["Zr", "2a", 0, 0, 0], ["Co", "4l", 0, 0.5, 0.2665], ["Co", "8n", 0, 0.1711, 0.2571], ["Ga", "2d", 0, 0, 0.5], ["Ga", "4i", 0, 0.334, 0], ["Ga", "4j", 0, 0.3344, 0.5]], "relaxed_in": "r²SCAN", "starting_structure": "a calculated one from the Alexandria database"}, "ground_state": {"method": "r²SCAN", "program": "dft", "energy_above_hull_meV_per_atom": 37, "magnetic_order": "antiferromagnetic"}, "notes_on_the_results": {"notes": ["The plasma frequency is 4.46 eV along a, 4.01 along b and 2.00 along c, with a root mean square of 3.65. On their own k-mesh, these sums have 0.29 states per eV and atom at the Fermi level.", "The resistivity times λ is 12.1 × 10⁻¹⁶ Ω m² along a, 15.1 along b and 50.9 along c, with a harmonic mean of 17.8."]}, "run_times": {"this_property": ["r²SCAN single point with band energies, 3 runs (12 atoms, 576 k-points, spin-polarised): from 46 s (bands at 228 k-points) to 67 s (bands at 320 k-points) on 16 vCPUs (AMD EPYC), summing to 2.8 min.", "BoltzTraP2, band interpolation and Boltzmann transport, 2 runs (12 atoms, 10 bands): 5 s (99 irreducible k-points) and 5 s (228 irreducible k-points) on 4 vCPUs (AMD EPYC).", "Together these used 45 vCPU-minutes."]}}